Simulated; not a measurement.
{"formula": "C2H7N", "space_group": "P2_1/c", "property": "band gap under pressure", "method": {"name": "r²SCAN+rVV10, from cells of slightly less and more volume with the shape and atoms relaxed, at 0 K", "program": "dft", "known_error": "In our tests of r²SCAN on nine mostly stiff crystals without moments, the gap's dE/d ln V was on average 1.0 eV from the measured one and its dE/dP 7 meV per GPa, though a soft crystal's error per GPa can be many times that."}, "notes": ["Its molecules, chains or layers are only weakly bound to one another, so the modulus, and any slope per GPa, is rough.", "The remaining notes are on the crystal's structure and ground state.", "In a crystal of molecules, the gap in r²SCAN+rVV10 was typically 35 to 45% narrower than by G₀W₀ in our tests."], "caution": "Some of these results are doubtful; see the notes after them.", "structure": {"cell": {"a": 8.744, "b": 5.023, "c": 7.135, "beta": 114.27}, "sites": [["C", "4e", 0.1958, 0.1213, 0.2832], ["C", "4e", 0.2357, 0.6225, 0.6843], ["H", "4e", 0.0676, 0.1911, 0.1946], ["H", "4e", 0.1477, 0.7165, 0.1727], ["H", "4e", 0.2096, 0.0758, 0.4391], ["H", "4e", 0.2166, 0.5745, 0.5266], ["H", "4e", 0.2814, 0.2157, 0.7922], ["H", "4e", 0.4304, 0.7558, 0.9418], ["H", "4e", 0.4879, 0.5746, 0.7927], ["N", "4e", 0.4073, 0.7233, 0.7917]], "relaxed_in": "r²SCAN+rVV10", "starting_structure": "a measured one from the Crystallography Open Database"}, "values": {"gap_slope_with_pressure_meV_per_GPa": 341, "gap_slope_with_log_volume_eV": -3.56, "least_direct_gap_slope_with_log_volume_eV": -3.51, "hydrostatic_bulk_modulus_GPa": 10.4}, "ground_state": {"method": "r²SCAN+rVV10", "program": "dft", "energy_above_hull_meV_per_atom": 60, "band_gap_eV": 5.63, "magnetic_order": "none"}, "notes_on_the_results": {"notes": ["With 2% less and more volume (steps of 0.02 in ln V), and the shape and atoms relaxed, the pressure changes by +0.22 and −0.20 GPa, which is a bulk modulus of 10.4 GPa. Each 1% of volume changes a by 0.35%, b by 0.32% and c by 0.28%, and the angles too.", "The r²SCAN+rVV10 gap changes by +72 meV when squeezed and by −70 meV when stretched, so dE/d ln V is −3.56 eV and dE/dP is 341.4 meV per GPa.", "The least direct gap changes by +71 meV when squeezed and by −69 meV when stretched, so its dE/d ln V is −3.51 eV and its dE/dP is 336.1 meV per GPa.", "In this method a strain lowers the structure's energy, so it is mechanically unstable, and these results are for it with its symmetry kept.", "The remaining notes are on the crystal's structure and ground state.", "Its volume ends 11% smaller than in the measured structure from which it began. The calculation leaves out thermal and zero-point expansion."]}, "run_times": {"this_property": ["r²SCAN+rVV10 relaxation in a fixed cell, 9 runs (40 atoms, 150 k-points): from 9 s (1 step) to 31 s (6 steps) on 16 vCPUs, summing to 2.8 min.", "r²SCAN+rVV10 single point with band energies, 3 runs (40 atoms, 36 k-points, bands at 61 k-points): 7 to 15 s each on 16 vCPUs (Intel Xeon), summing to 37 s.", "Together these used 55 vCPU-minutes."]}}